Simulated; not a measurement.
{"formula": "RbFeCrS3", "space_group": "P2_1/m", "property": "relaxed structure and formation energy", "method": {"name": "r²SCAN", "program": "dft", "known_error": "On magnetic metals in our tests, it missed measured formation enthalpies by 0.08 eV per atom and volumes by 2% on average. Its competing phases and elements may have used any of our builds. Put on one zero, their energies agreed within 0.13 meV per atom in nine of ten, but about one magnetic run in fifty ended in another state."}, "notes": ["A learned potential took the relaxation's first steps, and DFT finished it. No distortion of lower symmetry was looked for, except any that an order of spins or orbitals brings, so the crystal may be unstable against one.", "The hull is built from a list of measured and predicted phases of these elements, in the same method. Most of those were relaxed by a learned potential and then loosely by DFT, which in a few left the potential's cell as it was.", "In our tests the cohesive energies of 22 transition metals missed by 0.4 eV per atom on average, and a compound carries its elements' errors in proportion.", "A label such as S1 counts that element's sites, in the structure's order.", "Our list of phases has no other structure of this formula, so none was compared.", "r²SCAN can give a metal moments that are too large, or that the real one lacks, and can choose the wrong order.", "r²SCAN puts the magnetic metals Cr, Fe and Co too low in energy beside many of their compounds, so this crystal's energy above the hull may be too high."], "caution": "Some of these results are doubtful; see the notes after them.", "structure": {"cell": {"a": 8.509, "b": 3.643, "c": 9.359, "beta": 114.75}, "sites": [["Rb", "2e", 0.232, 0.25, 0.2474], ["Fe", "2e", 0.0828, 0.25, 0.6001], ["Cr", "2e", 0.6696, 0.25, 0.1468], ["S", "2e", 0.1347, 0.25, 0.8562], ["S", "2e", 0.5233, 0.25, 0.868], ["S", "2e", 0.771, 0.25, 0.4419]], "relaxed_in": "r²SCAN", "before_relaxation": {"source": "a calculated one from the Alexandria database", "space_group": "P2_1/m", "cell": {"a": 8.505, "b": 3.563, "c": 9.294, "beta": 116.49}, "sites": [["Rb", "2e", 0.2346, 0.25, 0.2493], ["Fe", "2e", 0.0838, 0.25, 0.6065], ["Cr", "2e", 0.6834, 0.25, 0.1499], ["S", "2e", 0.1328, 0.25, 0.8608], ["S", "2e", 0.5153, 0.25, 0.8634], ["S", "2e", 0.8011, 0.25, 0.448]]}}, "values": {"formation_energy_eV_per_atom": -1.047, "energy_above_hull_meV_per_atom": 14, "cohesive_energy_eV_per_atom": 4.01, "band_gap_eV": 0.0, "states_at_fermi_level_per_eV_per_atom": 0.13, "unenhanced_sommerfeld_coefficient_mJ_per_K2_per_mol_of_atoms": 0.3, "density_g_per_cm3": 3.65, "volume_Å3_per_atom": 21.96, "magnetic_order": "ferrimagnetic", "kind_of_order_is_decided_in_this_method": false, "net_moment_μB_per_formula_unit": 1.0, "dimensions_of_bonding": 3, "is_polar": false, "nearest_neighbours_Å": {"Fe–S": 2.25, "Cr–S": 2.37, "Rb–S": 3.27}, "neighbours": {"Rb": "7 S at 3.27 to 3.44 Å", "Fe": "4 S (1 at 2.25, 2 at 2.33 and 1 at 2.44 Å) and 2 Fe at 2.57 Å [FeS₄ tetrahedron, angles 103 to 115°]", "Cr": "6 S at 2.37 to 2.53 Å [CrS₆ octahedron, angles 84 to 98°]", "S1": "1 Fe at 2.25 Å, 2 Cr at 2.48 Å and 3 Rb (2 at 3.39 and 1 at 3.40 Å)", "S2": "3 Cr (1 at 2.37 and 2 at 2.42 Å) and 2 Rb at 3.27 Å", "S3": "3 Fe (2 at 2.33 and 1 at 2.44 Å), 1 Cr at 2.53 Å and 2 Rb at 3.44 Å"}, "shortest_distances_of_other_pairs_Å": {"Fe–Cr": 3.03, "Cr–Cr": 3.54, "Rb–Rb": 3.64, "Rb–Fe": 3.97}, "lowest_mixture_of_other_formulas": [{"formula": "RbCr3S5", "space_group": "C2/m", "share_of_atoms": 0.5, "formation_energy_eV_per_atom": -1.179, "structure_is_from": "the Materials Project"}, {"formula": "RbFe2S3", "space_group": "Cmcm", "share_of_atoms": 0.267, "formation_energy_eV_per_atom": -0.931, "structure_is_from": "the Materials Project"}, {"formula": "Rb3Fe2S4", "space_group": "Pnma", "share_of_atoms": 0.2, "formation_energy_eV_per_atom": -1.118, "structure_is_from": "the Materials Project"}, {"formula": "Fe", "share_of_atoms": 0.033}], "energy_above_that_mixture_meV_per_atom": 14}, "notes_on_the_results": {"notes": ["The states at the Fermi level are averaged over about 0.1 eV. Its bands overlap so little that this average may be what gives it most of them, so they and the Sommerfeld coefficient are only rough.", "Through its 4 S, Fe shares edges with 2 Fe and 2 Cr, and corners with 2 Fe (Fe–S–Fe 103°) and 1 Cr. Through its 6 S, Cr shares edges with 2 Fe and 4 Cr, and a corner with 1 Fe. That count leaves out Rb.", "The formation energy is relative to bcc Rb, ferromagnetic bcc Fe, antiferromagnetic bcc Cr and orthorhombic S₈.", "The magnetic order is undecided, since the lowest states are too close to rank with confidence.", "It has no gap, as the valence and conduction bands overlap, by at least 0.03 eV.", "Its bands, in r²SCAN, touch or overlap only slightly, and that functional can close a real gap."]}, "run_times": {"relaxation_and_ground_state": ["The learned potential PET-OMat, first guess at the structure, which DFT may not use (12 atoms): 6 s on 4 vCPUs (AMD EPYC).", "r²SCAN single point, 11 runs (12 atoms): from 9 s (48 k-points, light settings) to 36 s (60 k-points, spin-polarised, light settings) on 4 vCPUs (Intel Xeon), summing to 3.5 min.", "r²SCAN single point, 23 runs (spin-polarised): from 4 s to 35 s (both of those: 24 atoms, 30 k-points, light settings) on 16 vCPUs, summing to 3.8 min.", "r²SCAN relaxation, 6 runs (spin-polarised): from 6 s (12 atoms, 72 k-points, 2 steps) to 44 s (12 atoms, 144 k-points, 6 steps) on 16 vCPUs, summing to 2.4 min.", "r²SCAN single point (12 atoms, 48 k-points, spin-polarised, light settings): 72 s on 4 vCPUs (Intel Xeon).", "r²SCAN single point with band energies, 3 runs (12 atoms, 350 k-points, spin-polarised): from 38 s (bands at 254 k-points) to 46 s (bands at 26 k-points) on 16 vCPUs (Intel Xeon), summing to 2.1 min.", "Together these used 2.5 vCPU-hours."]}}